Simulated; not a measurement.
{"reaction": "SeCl(NMe2) → SeCl + NMe2", "what": "Loss of NMe2 from chloro(dimethylamido)selenium as a radical, in the gas", "ligands": {"NMe2": "dimethylamido"}, "about": "Each species is calculated as one uncharged molecule in vacuum, in its lowest form found, whatever its form in a real solid, liquid or vapour. Molecules are chosen to fill series, and some have never been made.", "series": ["Loss of NMe2 from MCl(NMe2) as a radical, in the gas", "Loss of X from SeClX as a radical, in the gas", "Loss of NMe2 from Se(NMe2)Z as a radical, in the gas"], "method": {"program": "The DFT code, in Gaussian basis sets, with all electrons and scalar relativity (X2C).", "structures": "Shapes, conformers and spins were searched with the learned potential OrbMol-v2. The lowest few of each spin were then relaxed in PBE0-D3(BJ), which also gave the harmonic vibrations. That used x2c-TZVPPall on C and H, and the energies' basis on other atoms.", "energies": "Single points on those structures, each with a search for lower electronic states, in x2c-TZVPPall (quadruple zeta from K on) with added diffuse functions, and with no counterpoise correction. Open shells are unrestricted, and so is a singlet where that lowers it. Each species has the spin that is lowest in ωB97M-V, which is the main method. ωB97M(2) is a double hybrid.", "CCSD(T)": "On restricted Hartree–Fock orbitals, in x2c-TZVPPall, plus MP2's change on going to x2c-QZVPPall with added diffuse functions. Hf to Hg instead have cc-pwCVTZ-PP and cc-pwCVQZ-PP, with core potentials. The valence is correlated, with any shells just under it, and the rest is frozen. It isn't extrapolated to a complete basis.", "thermal_terms": "An ideal gas at 1 bar, of rigid rotors with PBE0-D3(BJ)'s unscaled harmonic vibrations. The entropy of modes under about 100 cm⁻¹ is damped by Grimme's formula. Only one conformer counts, so entropies and free energies of floppy molecules are rough. All the methods share these terms, and the spin–orbit shift.", "charges_and_bond_orders": "Intrinsic charges and spin populations come from the DFT code's own form of intrinsic atomic orbitals, and bond orders are Wiberg–Mayer indices in similar orbitals.", "spin_orbit_coupling": "Only degenerate radicals' first-order lowering is counted, from their PBE0 orbitals, or for a free atom from the DFT code's built-in PBE atom."}, "check_against_measurements": "This reaction counts as unchecked, as the check had too few cases like it. On 36 measured main-group bond enthalpies (nearly all to H, halogens or alkyls, and none of them to Ga or In), ωB97M-V is off by a mean of 10 kJ/mol (3.1%), and passes the marks that were set beforehand.", "check_of_the_search": "Of 139 random reactions that were searched again, with 2.5 times the effort and other random starts, 0 of 263 species and 2 of 32 saddles came out over 4 kJ/mol lower. The largest fall in a barrier was 41 kJ/mol (13%). The reaction enthalpies moved by a mean of 0.1 kJ/mol (0.04%). That leaves out 1 whose repeat hadn't ended.", "products_less_reactants": {"enthalpy_at_298_K_kJ_per_mol": {"ωB97M-V": 225.2, "PBE0-D3(BJ)": 224.7, "r²SCAN-D4": 216.0, "ωB97M(2)": 240.1, "CCSD(T)": 234.2}, "agreement": "The 5 values agree on its sign. They span 24 kJ/mol, or 11% of ωB97M-V's.", "its_parts_kJ_per_mol": {"ωB97M-V electronic energy": 247.4, "spin–orbit shift": -10.5, "PBE0-D3(BJ) zero-point energy": -14.7, "heating to 298 K": 3.0}, "PBE0-D3(BJ)_entropy_at_298_K_J_per_mol_K": 169, "ωB97M-V_Gibbs_energy_at_1_bar_kJ_per_mol": {"298 K": 175, "500 K": 141, "700 K": 107}, "D3(BJ)_dispersion's_part_of_PBE0's_value_kJ_per_mol": 11.7}, "the_broken_bond_in_PBE0-D3(BJ)": {"ligand": "NMe2", "distances_Å": {"Se–N": 1.777}, "bond_order": 1.09, "relaxed_force_constant_N_per_m": 354, "ligand's_intrinsic_charge_e": -0.09, "ligand's_Bader_charge_e": -0.27, "electronic_energy_to_part_the_unrelaxed_fragments_kJ_per_mol": 259, "their_relaxation_afterwards_kJ_per_mol": {"the rest": -9, "the ligand": -3}}, "ceilings_on_the_rate": {"method": "A rough ceiling, as no path was searched: the equilibrium constant, times the rate at which the two products would rejoin if every collision of hard spheres 5 Å across did so, and at most kT/h. A barrier to rejoining, a change of spin or the need to line up makes the real rate lower, perhaps by powers of ten. It's the forward rate alone, in the high-pressure limit, so a small molecule at a reactor's pressure can be far slower, and a surface far faster. The rates aren't checked against measurements, and an error of 10 kJ/mol changes one 8-fold at 300 °C. The methods share their entropies, whose error can be tenfold too, and isn't in the spread.", "200 °C": {"log10_of_the_rate_per_s": {"ωB97M-V": -6.2, "PBE0-D3(BJ)": -6.1, "r²SCAN-D4": -5.2, "ωB97M(2)": -7.8, "CCSD(T)": -7.2}, "spread_across_methods_in_powers_of_ten": 2.7, "in_ωB97M-V": {"set_by": "the products' parting", "ΔH_kJ_per_mol": 224, "log10_of_the_prefactor_of_exp(−ΔH/RT)_per_s": 18.6}}, "300 °C": {"log10_of_the_rate_per_s": {"ωB97M-V": -1.9, "PBE0-D3(BJ)": -1.9, "r²SCAN-D4": -1.1, "ωB97M(2)": -3.3, "CCSD(T)": -2.7}, "spread_across_methods_in_powers_of_ten": 2.2, "in_ωB97M-V": {"set_by": "the products' parting", "ΔH_kJ_per_mol": 224, "log10_of_the_prefactor_of_exp(−ΔH/RT)_per_s": 18.5}}, "400 °C": {"log10_of_the_rate_per_s": {"ωB97M-V": 1.1, "PBE0-D3(BJ)": 1.1, "r²SCAN-D4": 1.8, "ωB97M(2)": -0.1, "CCSD(T)": 0.4}, "spread_across_methods_in_powers_of_ten": 1.9, "in_ωB97M-V": {"set_by": "the products' parting", "ΔH_kJ_per_mol": 223, "log10_of_the_prefactor_of_exp(−ΔH/RT)_per_s": 18.4}}}, "species": [{"species": "SeCl(NMe2)", "name": "chloro(dimethylamido)selenium", "formula": "C2H6ClNSe", "spin": "singlet", "starts_relaxed": {"by the learned potential": 24, "by DFT, until clearly higher": 1}, "in_PBE0-D3(BJ)": {"bonds_to_the_centre": [{"ligand": "Cl", "count": 1, "distances_Å": {"Se–Cl": 2.226}, "bond_order": 0.78, "relaxed_force_constant_N_per_m": 178, "ligand's_intrinsic_charge_e": -0.32}, {"ligand": "NMe2", "count": 1, "distances_Å": {"Se–N": 1.777}, "bond_order": 1.09, "relaxed_force_constant_N_per_m": 354, "ligand's_intrinsic_charge_e": -0.09}], "angles_degrees": {"Cl–Se–N": [105]}, "centre's_charge_e": {"intrinsic": 0.41, "Bader": 0.69}, "dipole_moment_D": 2.91, "highest_filled_level_eV": -6.57, "orbital_gap_eV": 4.83, "zero_point_energy_kJ_per_mol": 220.2, "entropy_at_298_K_J_per_mol_K": 356, "strongest_harmonic_infrared_bands_[cm⁻¹,km/mol]": [[338, 42], [998, 55], [1484, 35], [3017, 79], [3088, 44]], "atoms_Å": "Se 0.000 0.000 0.000; Cl 0.568 -0.230 -2.140; C 2.172 1.598 0.632; N 0.730 1.544 0.491; C 0.148 2.764 -0.032; H 2.533 0.679 1.089; H 2.434 2.442 1.275; H 2.668 1.732 -0.336; H 0.502 2.979 -1.048; H -0.936 2.678 -0.048; H 0.430 3.598 0.616"}}, {"species": "SeCl", "name": "selenium monochloride", "formula": "ClSe", "spin": "doublet", "⟨S²⟩_in_ωB97M-V": 0.753, "starts_relaxed": {"by the learned potential": 8, "by DFT, until clearly higher": 1}, "in_PBE0-D3(BJ)": {"bonds_to_the_centre": [{"ligand": "Cl", "count": 1, "distances_Å": {"Se–Cl": 2.117}, "bond_order": 1.16, "relaxed_force_constant_N_per_m": 298, "ligand's_intrinsic_charge_e": -0.13}], "centre's_charge_e": {"intrinsic": 0.13, "Bader": 0.3}, "centre's_intrinsic_spin_population": 0.89, "dipole_moment_D": 0.67, "highest_filled_level_eV": -6.81, "orbital_gap_eV": 2.36, "zero_point_energy_kJ_per_mol": 2.7, "entropy_at_298_K_J_per_mol_K": 245, "strongest_harmonic_infrared_bands_[cm⁻¹,km/mol]": [[455, 21]], "atoms_Å": "Se 0.000 0.000 0.000; Cl -0.009 -1.930 0.871"}}, {"species": "NMe2", "name": "dimethylaminyl radical", "formula": "C2H6N", "smiles": "C[N]C", "spin": "doublet", "⟨S²⟩_in_ωB97M-V": 0.754}], "run_times": ["search over shapes, conformers and spins, with the learned potential OrbMol-v2, 3 runs (2 to 11 atoms): 10 to 34 s each on 4 vCPUs (AMD EPYC).", "PBE0-D3(BJ) relaxations and vibrations, in the DFT code, 3 runs (2 to 11 atoms): 16 to 135 s each on 4 vCPUs (AMD EPYC).", "single points in four functionals, with PBE0's charges and bond orders, in the DFT code, 3 runs (2 to 11 atoms): 31 to 127 s each on 4 vCPUs (AMD EPYC).", "CCSD(T) in a triple-zeta basis, and MP2 in a quadruple-zeta one, in the DFT code (11 atoms): 42 s on 16 vCPUs (AMD EPYC).", "CCSD(T) in a triple-zeta basis, and MP2 in a quadruple-zeta one, in the DFT code (2 atoms): 16 s on 4 vCPUs (AMD EPYC).", "CCSD(T) in a triple-zeta basis, and MP2 in a quadruple-zeta one, in the DFT code (9 atoms): 28 s on 8 vCPUs (AMD EPYC).", "PBE0-D3(BJ) single points of the two unrelaxed fragments, in the DFT code (2 atoms): 11 s on 4 vCPUs (AMD EPYC)."]}